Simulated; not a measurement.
{"formula": "SrPd6Al12", "space_group": "R-3m", "property": "orbital make-up of the electronic states", "method": {"name": "r²SCAN, with Löwdin's projections of the states", "program": "our DFT code", "known_error": "In our tests on 61 crystals, our DFT code and VASP agreed within 0.05 eV on a centre and 1 point on a share nine times in ten, but another choice of orbitals often changes a share by 10 to 60% of itself, and typically moves a centre by 0.1 eV, or by 0.3 for an early metal's d and 0.7 for a metal's p."}, "notes": ["Our DFT code projects the states on free atoms' orbitals, made orthogonal by Löwdin's method, and our own script averages over energy, so counts and shares are approximate.", "A shell's centre is the mean energy of the middle 80% of its filled states, over all its element's atoms, and its marks are the means around their 10% and 90% points. Its count includes its share of the bonds, so a formally empty shell has one too.", "Energies are from the Fermi level, and states are counted down to −12 eV, or −17 for Al 3p. A shell may have gaps between its marks, so its centre is a mean and needn't be a level. Weight in a distant band can pull a mark far out, and the centre too.", "Densities of states are of both spins, and are converged to about 5%, except beside narrow peaks and in dips. Those at the Fermi level are averaged over about 0.1 eV, so beside a steep edge they take in its tail.", "The rest of the states lies in shells that aren't named, such as most elements' outer s, or in no orbital, as between the atoms. Most metals' empty p shells aren't projected on, so their neighbours' counts and shares take in part of that weight.", "The empty d shell of Sr is projected on for the shares, and not for the counts.", "The d shell of Sr is wide enough to take in part of the neighbours' states, so its weight at the Fermi level can be too high."], "values": {"filled_shells": {"Pd 4d": {"electrons_per_atom": 9.3, "centre_eV": -4.49, "lower_mark_eV": -6.0, "upper_mark_eV": -2.9}, "Al 3p": {"electrons_per_atom": 2.2, "centre_eV": -3.74, "lower_mark_eV": -7.7, "upper_mark_eV": -0.8}}, "states_at_the_fermi_level_per_eV_per_atom": 0.19, "mean_states_per_eV_per_atom_in_ranges_from_the_fermi_level": {"−1.5 to 0 eV": 0.3, "−0.3 to 0 eV": 0.25, "0 to 0.3 eV": 0.22, "0 to 1.5 eV": 0.27}, "shares_at_the_fermi_level_percent": {"Al 3p": 58, "Pd 4d": 14, "Sr 4d": 3, "the rest": 25}, "states_at_the_fermi_level_per_eV_per_atom_of_its_element": {"Sr 4d": 0.13, "Pd 4d": 0.083, "Al 3p": 0.18}}, "structure": {"cell": {"a": 11.363, "c": 8.753}, "sites": [["Sr", "3a", 0, 0, 0], ["Pd", "18h", 0.1419, 0.8581, 0.5811], ["Al", "18g", 0.3835, 0, 0.5], ["Al", "18h", 0.0866, 0.9134, 0.3222]], "relaxed_in": "r²SCAN", "starting_structure": "a calculated one from the Alexandria database"}, "ground_state": {"method": "r²SCAN", "program": "our DFT code", "energy_above_hull_meV_per_atom": 72, "magnetic_order": "none"}, "notes_on_the_results": {"notes": ["Within 1.5 eV of the Fermi level the density of states, per eV and atom and averaged over about 0.1 eV, is highest (0.42) at −1.35 eV. Within 1.5 eV of the Fermi level it is lowest (0.16) at −0.05 eV."]}, "run_times": {"this_property": ["Our DFT code, r²SCAN single point with density of states, 2 runs (19 atoms, 6×6×6 k-mesh, 10×10×10 k-mesh for the density of states): 37 to 57 s each on 16 vCPUs (Intel Xeon).", "Of these, the runs added for the analysis of the shells (methods run: r²SCAN) used 9.9 vCPU-minutes.", "Of these, the runs added for the analysis of the Fermi level (methods run: r²SCAN) used 15 vCPU-minutes.", "A calculation may also rest on runs that weren't added for it."]}}